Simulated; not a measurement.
{"step": "Al(dmap)* → Al* + dmap*", "abbreviations": {"dmap": "1-dimethylamino-2-propoxide, C5H12NO"}, "face": "Ni₂Al₃(10-11)", "about": "Part of a network of reactions for the thermal atomic layer deposition of Ni2Al3 on itself. The slab was cut from the crystal at rev-vdW-DF2's lattice (a = 4.023, c = 4.895 Å), and is 8.5 Å thick, with its lowest 56% of atoms held and Al outermost. In rev-vdW-DF2 it had the lowest surface energy of 27 endings of 9 low-index faces that aren't polar, each in its smallest cell, at chemical potentials midway between those of the film's equilibria with its two neighbouring solids. In rev-vdW-DF2's tests of this slab with Cl, CO and an adatom, a finer k-mesh than the energies' moved an energy of adsorption by up to 0.01 eV (0.9%), a wider cell (where the site was the same) by 0.01 eV (0.9%), and more held layers by 0.04 eV (2.9%), where the percentages are of those energies' mean size.", "method": "Plane-wave PAW DFT in our DFT code. rev-vdW-DF2 made the structures and vibrations, from starts that learned potentials proposed, and r²SCAN+rVV10, optB88-vdW and RPBE are single points on those structures. optB88-vdW is close kin to rev-vdW-DF2, so their agreement shows little, and RPBE has no dispersion, so it binds large fragments too weakly. A star marks what is adsorbed. Each fragment is alone in its cell on a clean face, where a film that grows is crowded and rough. Energies are electronic, with no zero-point energy unless they say so. The slab is Al60Ni30, with its lowest 50 atoms held, in a cell of 1.21 nm² by 27.5 Å, with a dipole correction. Its k-mesh is 2×2 shifted for structures and 3×3 for energies, which are extrapolated from a Gaussian smearing of 0.2 eV. Each energy had a search for lower electronic states. rev-vdW-DF2's also tested for a magnet, and the other methods have spin only where it found one. Wavenumbers are with the slab held still, so by the reduced mass the stretch of a bond to one of its atoms is too low, by up to about half where that atom is much the lighter. Reactants and products are each at their lowest found, and apart, from runs that aren't among those timed here. Atoms count as bonded within 1.22 times the sum of their covalent radii plus 0.1 Å, and hollows of different stacking aren't told apart.", "search": "The learned potential PET-MAD began 32 scans, and refined the lowest. Another learned potential climbed from 32 copies of the lowest tops. DFT tried 3 of the lowest paths, and a lower one may exist. Moves between sites and conformers are taken to be faster than the step. One calculator jumped between all these structures, which is the likely cause of any warning on its trajectory's energy.", "known_errors": ["Against 15 barriers of small molecules on Ru, Rh, Ir and NiAl, derived from measurements (three are those of functionals that match molecular beams, one of them RPBE), the mean absolute error was 0.41 eV (46% of the mean size) in rev-vdW-DF2, 0.50 (55%) in r²SCAN+rVV10, 0.35 (39%) in optB88-vdW and 0.16 (18%) in RPBE. On average rev-vdW-DF2 put the 7 from the gas 0.56 eV (77%) too low, the 5 splittings on the surface 0.29 eV (31%) too low and the 3 recombinations 0.28 eV (22%) too high. In rev-vdW-DF2, 29 differences between them of over 0.2 eV (0.87 on average) were 58% off, and 86% had the right sign. So rev-vdW-DF2 missed our pass mark (0.2 eV and 25%, with differences under 50% off and 85% right in sign). RPBE met it. Trends between faces are barely tested. No measured case had a halogen, a precursor or a large ligand, or was on Mo or a silicide.", "In all 26 whole reactions that were checked against tabulated enthalpies (of metal halides, carbonyls and RuO₄), all four methods put the way from the gaseous precursor to the film too far uphill, by a mean 1.6 to 1.9 eV a molecule (47% to 57% of the mean size). Their spread doesn't show this error, and how it's shared among the steps is unknown.", "A random 162 steps were searched again on PET-MAD alone, about three times as hard and from another seed. In rev-vdW-DF2 its top was over 0.1 eV lower (about 14% of a typical barrier) in 24, and that much higher in 11. Only 10 of the lower ones were converged saddles that lead to the products, and those were at most 0.5 eV lower.", "As a test of the program alone, VASP made r²SCAN+rVV10 single points on the same structures for 1099 steps of smaller fragments without spin. Its barriers differed from our DFT code's by a mean 0.004 eV (0.6% of their mean size), and by at most 0.03."], "outcome": "The top is a saddle that was converged on DFT's forces, with a negative curvature along its mode. DFT relaxations from its two sides gave the structures before and after it. Those could stop at 0.05 eV/Å, so either may be a shelf and no true minimum. It's the highest point of a path of several stages, not all of which DFT followed.", "top_above_the_reactants_eV": {"rev-vdW-DF2": 0.73, "r²SCAN+rVV10": 0.83, "optB88-vdW": 0.7, "RPBE": 0.73, "range": "0.13 eV, 17% of their mean size (0.13 eV without RPBE)"}, "reaction_energy_eV": {"rev-vdW-DF2": -0.38, "r²SCAN+rVV10": -0.38, "optB88-vdW": -0.39, "RPBE": -0.24, "range": "0.15 eV, 43% of their mean size (0.01 eV without RPBE)", "signs": "agree"}, "rates": {"about": "By transition-state theory, at kT/h over the highest in free energy of the top and the two sides, with no tunnelling, diffusion or count of equivalent paths. Where two fragments meet, a constant is per site, and is to be multiplied by both coverages. The adsorbate's atoms vibrate harmonically on a rigid slab, with imaginary modes and those under 50 cm⁻¹ raised to that, which understates the entropy of what is loosely bound.", "°C": [200, 300, 400], "forward": {"rev-vdW-DF2_zero_point_change_to_the_top_eV": -0.06, "rev-vdW-DF2_prefactor_over_the_top_at_300_°C_per_s": "4.7e+12", "log10_rate_constant_per_s": {"rev-vdW-DF2": [5.5, 6.8, 7.7], "r²SCAN+rVV10": [4.4, 5.9, 6.9], "optB88-vdW": [5.8, 7.1, 7.9], "RPBE": [5.5, 6.8, 7.7], "range": [1.4, 1.2, 1.0], "range_without_RPBE": [1.4, 1.2, 1.0]}}, "backward": {"rev-vdW-DF2_zero_point_change_to_the_top_eV": -0.05, "rev-vdW-DF2_prefactor_over_the_top_at_300_°C_per_s": "1.5e+13", "log10_rate_constant_per_s": {"rev-vdW-DF2": [1.8, 3.8, 5.3], "r²SCAN+rVV10": [0.7, 2.9, 4.5], "optB88-vdW": [2.1, 4.1, 5.5], "RPBE": [3.4, 5.1, 6.3], "range": [2.7, 2.2, 1.8], "range_without_RPBE": [1.4, 1.2, 1.0]}}}, "in_rev-vdW-DF2": {"apart": {"Al(dmap)*": "Al to 3 Al; O to 1 Al", "Al*": "Al to 4 Al", "dmap*": "O to 2 Al; N to 1 Al"}, "along_the_path": {"before": {"eV_against_the_top_on_the_structures_mesh": -0.44, "parting_Al1–N12_Å": 2.08, "bonded": "Al to 4 Al; O to 2 Al"}, "top": {"eV_against_the_top_on_the_structures_mesh": 0.0, "parting_Al1–N12_Å": 3.06, "bonded": "Al to 4 Al; O to 2 Al"}, "after": {"eV_against_the_top_on_the_structures_mesh": -0.69, "parting_Al1–N12_Å": 4.61, "bonded": "Al to 4 Al; O to 2 Al; N to 1 Al"}}, "at_the_top": {"bonds_to_the_slab_Å": {"Al1–Al(s)": [2.58, 2.65, 2.65, 2.69], "O8–Al(s)": [1.89, 2.01]}, "own_bonds_Å": {"C2–C6": 1.52, "C6–O8": 1.45, "C6–C9": 1.53, "C9–N12": 1.46, "N12–C13": 1.45, "N12–C17": 1.46}, "bader_charge_e": -0.82, "bader_charges_e": {"Al1": 0.17, "C2": 0.01, "C6": 0.47, "O8": -1.42, "C9": 0.34, "N12": -0.98, "C13": 0.33, "C17": 0.32}, "work_function_eV": {"clean": 3.87, "with_it": 3.39}, "largest_move_of_a_slab_atom_Å": 0.57, "wavenumbers_cm-1": "24i 43 61 91 107 152 168 176 189 203 234 241 244 255 287 341 384 425 464 503 555 820 840 900 922 1021 1036 1041 1068 1078 1119 1135 1189 1251 1272 1297 1319 1351 1369 1382 1404 1418 1421 1428 1435 1438 1439 1449 2795 2818 2834 2845 2918 2926 2944 2966 2993 2997 3011 3013", "structure_Å": "Al1 0.00 0.00 1.93; C2 0.42 5.12 3.39; H3 -0.63 4.84 3.51; H4 0.48 5.95 2.68; H5 0.81 5.48 4.36; C6 1.23 3.93 2.90; H7 2.29 4.25 2.75; O8 0.72 3.50 1.62; C9 1.17 2.82 3.94; H10 0.11 2.52 4.06; H11 1.50 3.27 4.91; N12 1.94 1.61 3.67; C13 3.36 1.86 3.47; H14 3.83 2.35 4.36; H15 3.87 0.90 3.29; H16 3.53 2.51 2.60; C17 1.74 0.64 4.74; H18 0.67 0.43 4.86; H19 2.25 -0.30 4.49; H20 2.14 1.01 5.71; Al(s) -1.49 1.06 0.01; Al(s) 1.70 -0.83 0.07; Al(s) 1.05 1.94 0.39; Al(s) -0.88 -1.60 0.11; Al(s) 0.50 4.64 0.12"}}, "run_times": ["a search for a fragment's poses with the learned potential PET-MAD (110 atoms): 791 s on 16 vCPUs (AMD EPYC).", "a search for a step's saddles with the learned potential PET-MAD (110 atoms): 2,149 s on 16 vCPUs (Intel Xeon).", "rev-vdW-DF2 search for a saddle and its ends in our DFT code, with the learned potential PET-MAD choosing the steps (110 atoms): 893 s on 16 vCPUs (AMD EPYC).", "rev-vdW-DF2 relaxation of a slab in our DFT code (90 atoms): 31 s on 16 vCPUs (AMD EPYC).", "rev-vdW-DF2 single point on a slab in our DFT code, with a search for lower electronic states, 3 runs (90 to 110 atoms): 22 to 666 s each on 16 vCPUs (AMD EPYC, Intel Xeon).", "r²SCAN+rVV10 single point on a slab in our DFT code, with a search for lower electronic states, 2 runs (90 to 110 atoms): 209 to 276 s each on 16 vCPUs (Intel Xeon).", "optB88-vdW single point on a slab in our DFT code, with a search for lower electronic states, 2 runs (90 to 110 atoms): 55 to 123 s each on 16 vCPUs (AMD EPYC, Intel Xeon).", "RPBE single point on a slab in our DFT code, with a search for lower electronic states, 2 runs (90 to 110 atoms): 83 to 205 s each on 16 vCPUs (Intel Xeon).", "searches for saddles and their ends with a learned potential, and not DFT (110 atoms): 17 s on one shared H100.", "rev-vdW-DF2 force constants of an adsorbate by finite differences in our DFT code, 4 runs (110 atoms): 560 to 1,223 s each on 16 vCPUs (AMD EPYC, Intel Xeon)."]}